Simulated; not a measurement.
{"formula": "CrFeAl4", "space_group": "P4/mmm", "property": "relaxed structure and formation energy", "method": {"name": "r²SCAN", "program": "dft", "known_error": "On magnetic metals in our tests, it missed measured formation enthalpies by 0.08 eV per atom and volumes by 2% on average. Its competing phases and elements may have used any of our builds. Put on one zero, their energies agreed within 0.13 meV per atom in nine of ten, but about one magnetic run in fifty ended in another state."}, "notes": ["A learned potential took the relaxation's first steps, and DFT finished it. No distortion of lower symmetry was looked for, except any that an order of spins or orbitals brings, so the crystal may be unstable against one.", "The hull is built from a list of measured and predicted phases of these elements, in the same method. Most of those were relaxed by a learned potential and then loosely by DFT, which in a few left the potential's cell as it was.", "In our tests the cohesive energies of 22 transition metals missed by 0.4 eV per atom on average, and a compound carries its elements' errors in proportion.", "The states at the Fermi level are averaged over about 0.1 eV.", "A label such as Al1 counts that element's sites, in the structure's order.", "The formation energy is relative to antiferromagnetic bcc Cr, ferromagnetic bcc Fe and fcc Al.", "Our list of phases has no other structure of this formula, so none was compared.", "r²SCAN puts the magnetic metals Cr, Fe and Co too low in energy beside many of their compounds, so one that has been made can seem unstable, most of all where that element is among its competing phases. In our tests, the formation energies of CoSb, Co₂P, Zr₂Co, HfCo₂, FeGe, FeSi and Cr₃Si lay about 0.1 to 0.2 eV per atom above measured ones, but those of Pt's alloys with Cr or Fe (CrPt₃, FePt, FePt₃ and Fe₃Pt) lay about as far below.", "r²SCAN can give a metal moments that are too large, or that the real one lacks, and can choose the wrong order."], "values": {"formation_energy_eV_per_atom": -0.186, "energy_above_hull_meV_per_atom": 45, "cohesive_energy_eV_per_atom": 3.94, "band_gap_eV": 0.0, "states_at_fermi_level_per_eV_per_atom": 0.1, "unenhanced_sommerfeld_coefficient_mJ_per_K2_per_mol_of_atoms": 0.24, "density_g_per_cm3": 4.48, "volume_Å3_per_atom": 13.34, "magnetic_order": "antiferromagnetic", "kind_of_order_is_decided_in_this_method": true, "net_moment_μB_per_formula_unit": 0.0, "dimensions_of_bonding": 3, "is_polar": false, "nearest_neighbours_Å": {"Fe–Al": 2.5, "Cr–Al": 2.58}, "neighbours": {"Cr": "10 Al (8 at 2.58 and 2 at 3.09 Å) and 4 Cr at 3.02 Å", "Fe": "10 Al (8 at 2.50 and 2 at 2.94 Å)", "Al1": "4 Fe at 2.50 Å, 9 Al (1 at 2.59, 4 at 2.69 and 4 at 3.02 Å) and 1 Cr at 3.09 Å", "Al2": "4 Cr at 2.58 Å, 9 Al (4 at 2.69, 1 at 2.89 and 4 at 3.02 Å) and 1 Fe at 2.94 Å"}, "shortest_distances_of_other_pairs_Å": {"Fe–Fe": 3.02}, "lowest_mixture_of_other_formulas": [{"formula": "FeAl2", "space_group": "I4/mmm", "share_of_atoms": 0.5, "formation_energy_eV_per_atom": -0.251, "structure_is_by_analogy": true}, {"formula": "CrAl3", "space_group": "I4/mmm", "share_of_atoms": 0.333, "formation_energy_eV_per_atom": -0.201, "structure_is_from": "the Materials Project"}, {"formula": "CrAl", "space_group": "Pm-3m", "share_of_atoms": 0.167, "formation_energy_eV_per_atom": -0.232, "structure_is_by_analogy": true}], "energy_above_that_mixture_meV_per_atom": 45}, "structure": {"cell": {"a": 3.021, "c": 8.771}, "sites": [["Cr", "1a", 0, 0, 0], ["Fe", "1d", 0.5, 0.5, 0.5], ["Al", "2g", 0, 0, 0.3523], ["Al", "2h", 0.5, 0.5, 0.165]], "relaxed_in": "r²SCAN", "before_relaxation": {"source": "a calculated one from the Open Quantum Materials Database", "space_group": "P4/mmm", "cell": {"a": 3.032, "c": 8.774}, "sites": [["Cr", "1a", 0, 0, 0], ["Fe", "1d", 0.5, 0.5, 0.5], ["Al", "2g", 0, 0, 0.3521], ["Al", "2h", 0.5, 0.5, 0.1643]]}}, "notes_on_the_results": {"notes": ["It has no gap, as the valence and conduction bands overlap, by at least 0.62 eV."]}, "run_times": {"relaxation_and_ground_state": ["The learned potential PET-OMat, first guess at the structure, which DFT may not use (6 atoms): 10 s on 4 vCPUs (AMD EPYC).", "r²SCAN single point, 17 runs: from 6 s (6 atoms, 588 k-points, light settings) to 19 s (12 atoms, 324 k-points, spin-polarised, light settings) on 4 vCPUs (AMD EPYC), summing to 3.1 min.", "r²SCAN single point, 10 runs (spin-polarised): from 7 s (12 atoms, 294 k-points, light settings) to 16 s (24 atoms, 256 k-points) on 16 vCPUs, summing to 1.9 min.", "r²SCAN relaxation, 3 runs (6 atoms, spin-polarised): from 15 s (432 k-points, 6 steps) to 20 s (392 k-points, 7 steps) on 4 vCPUs (AMD EPYC), summing to 54 s.", "r²SCAN relaxation, 3 runs (spin-polarised): from 14 s (12 atoms, 216 k-points, 7 steps) to 18 s (24 atoms, 144 k-points, 6 steps) on 16 vCPUs (AMD EPYC), summing to 46 s.", "r²SCAN single point (6 atoms, 588 k-points, spin-polarised, light settings): 15 s on 4 vCPUs (AMD EPYC).", "r²SCAN single point with band energies, 4 runs (24 atoms, 256 k-points, spin-polarised): from 15 s (bands at 10 k-points) to 41 s (bands at 243 k-points) on 16 vCPUs (AMD EPYC), summing to 1.8 min.", "Together these used 88 vCPU-minutes."]}}